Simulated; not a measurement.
{"formula": "Zn2VO4", "space_group": "C2/m", "property": "lattice thermal conductivity", "of": {"temperature_K": 300}, "method": {"name": "the phonons' Boltzmann equation with three-phonon, four-phonon and isotope scattering but none by spins, and wave-like tunnelling between branches, on forces from r²SCAN+U", "program": "The DFT code, phono3py 4.13 and FourPhonon 1.3, with our own scripts for the force constants", "known_error": "In our test of r²SCAN near 300 K on 7 crystals with such strongly damped phonons, it was typically a factor of 1.4 from the measured value, and mostly too low. None of those was a metal or a magnet, or held hydrogen."}, "notes": ["The crystal is taken as perfectly ordered, and any mixing of its elements on one kind of site, as in a solid solution, would usually lower the conductivity, and greatly if their masses differ widely.", "The conductivity is a mean over directions, for the perfect lattice as it is at 0 K, whether or not that survives to this temperature.", "The force constants were fitted to the forces in 206 randomly displaced supercells, with Born charges found by perturbation theory with PBEsol+U, on the crystal as relaxed in that, with a U of 2.4 eV on V.", "The forces are those of the ferromagnetic state that was calculated, at 0 K. Heat that the spins carry is left out, and so is their scattering of phonons. That scattering would lower the lattice's part, above all where the spins are disordered. In our test at 300 K, MnF₂, MnO and MnTe, and NiO and Fe₂O₃ with a U, came out at 0.7 to 1.4 times their measured conductivities, but Cr₂O₃ at 3.4 times.", "The strongest bonds set the cubic forces' share, which says little of a loosely held atom.", "The carriers' medians are weighted by the heat that each mode carries, and that of the free path needn't be the product of the other two. These medians follow whichever modes still carry the heat, so more scattering can raise them.", "The carriers' speed along a direction is only its part that way, and the figures that name no direction are of the mean.", "Branches are counted from the lowest at each wavevector.", "The phonons' mesh has 1,530 wavevectors, and a listed mode's share of the heat is that of all its equivalent wavevectors together. The modes nearest Γ also stand for the longer waves that the mesh misses, so their shares, and those of the lowest frequencies, depend on the mesh. The four-phonon rates are sampled at random, so the lifetime and share of a mode that is scattered mostly that way can be far off.", "Tunnelling between branches is in the conductivity, and is left out of the shares of the heat and of the medians.", "An element's sites are numbered in the order in which the structure lists them.", "The heat capacity and the diffusivity too are the vibrations' alone.", "Wavevectors q are in the reciprocal axes of the conventional cell.", "The remaining notes are on the crystal's structure and ground state.", "r²SCAN+U can choose the wrong magnetic order, or give one to a crystal that really has none.", "A U can give moments to a compound with one d electron that really has none, as it does the metal SrVO₃, and VO₂, whose ions really pair."], "caution": "Some of these results are doubtful; see the notes after them.", "values": {"conductivity_W_per_m_K": 4.5, "conductivity_by_axis_W_per_m_K": {"a": 2.8, "b": 6.9, "c": 3.7}, "principal_conductivities_W_per_m_K": [2.7, 3.8, 6.9], "isotopically_pure_conductivity_W_per_m_K": 4.5, "conductivity_in_100_nm_grains_W_per_m_K": 3.8, "conductivity_by_axis_within_one_100_nm_grain_W_per_m_K": {"a": 2.2, "b": 5.9, "c": 3.0}, "frequency_below_which_heat_is_carried_in_100_nm_grains_cm-1": {"50%": 105, "90%": 345}, "percent_of_heat_by_the_lowest_three_branches_in_100_nm_grains": 53, "lattice_thermal_diffusivity_mm2_per_s": 1.4, "isochoric_heat_capacity_MJ_per_m3_K": 3.09, "heat_carriers": {"median_free_path_nm": 4.5, "median_speed_km_per_s": 3.0, "median_lifetime_ps": 1.6, "percent_of_heat_capacity_that_carries_half_the_heat": 3.6}, "heat_carriers_along_the_best_direction": {"median_speed_km_per_s": 2.8, "median_lifetime_ps": 1.4, "percent_of_heat_capacity_that_carries_half_the_heat": 2.6}, "heat_carriers_along_the_worst_direction": {"median_speed_km_per_s": 1.8, "median_lifetime_ps": 1.4, "percent_of_heat_capacity_that_carries_half_the_heat": 1.8}, "frequency_below_which_heat_is_carried_cm-1": {"50%": 82, "90%": 313}, "percent_of_heat_by_frequency_cm-1": {"0 to 50": 25, "50 to 100": 32, "100 to 150": 13, "150 to 200": 9, "200 to 250": 7, "250 to 300": 3, "300 to 350": 3, "350 to 400": 3, "400 to 450": 1, "over 450": 4}, "percent_of_heat_by_branch": {"1": 13, "2": 29, "3": 18, "4": 7, "5": 4, "6": 5, "7 to 21": 24}, "modes_that_carry_the_most_heat": [{"branch": 2, "at": "q = (0, 1/17, 0)", "equivalent_wavevectors": 2, "frequency_cm-1": 25, "speed_km_per_s": 3.8, "lifetime_ps": 83, "percent_of_heat": 4.0}, {"branch": 2, "at": "q = (1/5, 1/17, 0)", "equivalent_wavevectors": 4, "frequency_cm-1": 36, "speed_km_per_s": 3.9, "lifetime_ps": 27, "percent_of_heat": 2.5}, {"branch": 3, "at": "q = (0, 0, 1/9)", "equivalent_wavevectors": 2, "frequency_cm-1": 51, "speed_km_per_s": 7.1, "lifetime_ps": 12, "percent_of_heat": 2.2}, {"branch": 2, "at": "q = (1/5, 0, −1/9)", "equivalent_wavevectors": 2, "frequency_cm-1": 26, "speed_km_per_s": 3.0, "lifetime_ps": 53, "percent_of_heat": 1.9}, {"branch": 2, "at": "q = (0, 1/17, 1/9)", "equivalent_wavevectors": 4, "frequency_cm-1": 36, "speed_km_per_s": 3.4, "lifetime_ps": 25, "percent_of_heat": 1.8}, {"branch": 3, "at": "q = (1/5, 0, 0)", "equivalent_wavevectors": 2, "frequency_cm-1": 31, "speed_km_per_s": 5.4, "lifetime_ps": 17, "percent_of_heat": 1.7}, {"branch": 3, "at": "q = (0, 1/17, 0)", "equivalent_wavevectors": 2, "frequency_cm-1": 42, "speed_km_per_s": 5.8, "lifetime_ps": 14, "percent_of_heat": 1.5}, {"branch": 3, "at": "q = (1/5, 1/17, 0)", "equivalent_wavevectors": 4, "frequency_cm-1": 46, "speed_km_per_s": 4.9, "lifetime_ps": 8.6, "percent_of_heat": 1.2}], "heat_capacity_weighted_anharmonic_linewidth_percent_of_frequency": 5.8, "cubic_forces_at_classical_thermal_displacements_percent_of_harmonic": 17, "four_phonon_percent_of_heat_carrying_phonons_scattering": 16, "tunnelling_percent_of_conductivity": 14}, "structure": {"cell": {"a": 10.351, "b": 3.064, "c": 5.082, "beta": 114.78}, "sites": [["Zn", "4i", 0.3168, 0, 0.3391], ["V", "2a", 0, 0, 0], ["O", "4i", 0.1265, 0, 0.3917], ["O", "4i", 0.3902, 0, 0.0557]], "relaxed_in": "r²SCAN+U (U = 1 eV on V)", "starting_structure": "a calculated one from the Alexandria database"}, "ground_state": {"method": "r²SCAN+U", "program": "dft", "energy_above_hull_meV_per_atom": 73, "magnetic_order": "ferromagnetic"}, "notes_on_the_results": {"notes": ["The direction of the lowest principal value lies 8° from the normal to b and c.", "The conductivity would be 21% higher without four-phonon scattering, and 2% lower in the relaxation-time approximation.", "Our own correction for the longest sound waves, which phono3py's mesh samples poorly, gives 8% of the conductivity.", "The grains' walls are taken to scatter every phonon. The conductivity in grains includes 0.64 W/(m K) of tunnelling, which was calculated again with the walls' scattering added to the modes' widths. The values by axis within one grain include tunnelling.", "Tunnelling isn't calculated again for the mean values without four-phonon scattering and with one isotope of each element, but is held at 0.64 W/(m K).", "By the fitted force constants, the lowest optical mode at Γ is 71 cm⁻¹, with 66% of its kinetic energy on O (43% on O2 and 22% on O1) and 33% on Zn; and the lowest mode of the waves that double the cell, at the zone-boundary point q = (1, 0, 0), is 47 cm⁻¹, with 54% of its kinetic energy on Zn, 23% on O (12% on O2 and 11% on O1) and 23% on V. A mode can be low because its atoms are heavy, so these shares needn't show which atom is held most loosely.", "At 300 K its phonons are strongly damped. Heat then also shifts their frequencies, which is left out, and can change the value by a third or more.", "A separate calculation of its harmonic spectrum, by frozen waves, found no imaginary mode at its own wavevectors.", "The remaining notes are on the crystal's structure and ground state.", "The crystal's relaxation moved far from the starting structure.", "Another structure of this formula, one from the Materials Project in space group Imma, lies 52 meV per atom below the crystal."]}, "run_times": {"this_property": ["Drawing of randomly displaced supercells: 1 s on 4 vCPUs (AMD EPYC).", "r²SCAN+U single point, 164 runs (spin-polarised): from 7 s (28 atoms, 18 k-points) to 50 s (35 atoms, 48 k-points) on 16 vCPUs, summing to 48 min.", "r²SCAN+U single point, 46 runs (21 atoms, spin-polarised): from 22 s (18 k-points) to 60 s (3×3×3 k-mesh) on 4 vCPUs (AMD EPYC), summing to 25 min.", "PBEsol+U single point, 5 runs (7 atoms, spin-polarised): from 5 s (64 k-points, light settings) to 16 s (512 k-points) on 4 vCPUs (AMD EPYC), summing to 47 s.", "PBEsol+U search for the lowest filling of the orbitals, 2 runs (7 atoms, 36 k-points, spin-polarised, light settings): 3 to 11 s each on 4 vCPUs (AMD EPYC).", "PBEsol+U relaxation, 2 runs (7 atoms, 135 k-points, spin-polarised): 10 s (2 steps) and 33 s (15 steps) on 4 vCPUs (AMD EPYC).", "PBEsol+U single point with band energies, 3 runs (7 atoms, 512 k-points, spin-polarised): from 15 s (bands at 45 k-points) to 22 s (bands at 182 k-points) on 4 vCPUs (AMD EPYC), summing to 54 s.", "PBEsol+U DFPT permittivity and Born charges with their ground state (7 atoms, 288 k-points, further k-points of its own for the field's response, spin-polarised): 19 s on 16 vCPUs (AMD EPYC).", "phono3py and FourPhonon, phonon Boltzmann transport with three-phonon scattering and randomly sampled four-phonon processes, after a fit of force constants to given forces (7 atoms, 1,530 three-phonon q-points): 5.5 min on 16 vCPUs (AMD EPYC).", "Together these used 16 vCPU-hours."]}}